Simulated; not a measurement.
{"formula": "BeZnSi2As4", "space_group": "I-4", "property": "point defect", "of": {"defect": "Mn on Zn's site"}, "method": {"name": "r²SCAN supercell at one k-point, searched from several starting structures in PBEsol, corrected for its size, and set against HSE06's band edges", "program": "VASP 6.6.1, with our DFT code for the band edges and the permittivity, and pydefect 0.10.1 for the correction", "known_error": "Twenty-nine levels of Ti to Cu, nearly all in tetrahedral semiconductors, were 0.2 eV from measured ones on average, but both in gaps of over 3.5 eV were 0.8 too high; formation energies were 0.5 eV off for Schottky and Frenkel pairs, nearly all in halides, and a like calculation of neutral oxygen vacancies was 0.8 eV off."}, "notes": ["Charges from +3 to −3 were calculated, in a supercell of 48 atoms whose images lie 10.2 Å apart. There, at one mean-value k-point, away from Γ, VASP relaxed 35 defect structures with PBEsol, and then, with r²SCAN, the best at each charge that the defect held. A relaxation stops, often at its first step in the second functional, once it is predicted to gain under 4 meV more in the first or 8 meV in the second, and that gain is counted. One that runs out of steps may have up to 50 meV left. The size correction (after Kumagai and Oba) uses a static permittivity of 11.5 to 11.7 by axis.", "The remaining notes are on the crystal's structure and ground state.", "The gap in r²SCAN is typically 20 to 30% too narrow, by our tests."], "caution": "Some of these results are doubtful; see the notes after them.", "values": {"host_band_gap_eV": 1.76, "stable_charges": [0], "further_charges_may_be_stable": true, "transition_levels": [], "formation_energy_with_fermi_level_at_valence_band_top_eV": {"+2": 0.91, "+1": 0.48, "0": 0.39, "-1": 2.31, "-2": 4.6}, "formation_energy_with_fermi_level_in_mid_gap_eV": 0.39, "growth_for_these_energies": {"favours_the_defect": "most", "chemical_potentials_from_elements_at_0_K_eV": {"Mn": -0.67, "Zn": -0.64}, "in_equilibrium_with": ["the phases into which the crystal would decompose, in its place", "solid ZnSiAs₂ from the Materials Project", "solid MnAs from the Materials Project", "solid SiAs (structure by analogy)"]}, "unpaired_electrons": {"0": 5}}, "structure": {"cell": {"a": 5.464, "c": 10.814}, "sites": [["Be", "2a", 0, 0, 0], ["Zn", "2c", 0, 0.5, 0.25], ["Si", "2b", 0, 0, 0.5], ["Si", "2d", 0, 0.5, 0.75], ["As", "8g", 0.2374, 0.248, 0.8802]], "relaxed_in": "r²SCAN", "starting_structure": "a calculated one from the Open Quantum Materials Database"}, "ground_state": {"method": "r²SCAN", "program": "our DFT code", "energy_above_hull_meV_per_atom": 10, "magnetic_order": "none"}, "notes_on_the_results": {"notes": ["Aligned by the mean electrostatic potential, HSE06's valence-band top lies 0.23 eV below r²SCAN's, and its conduction-band bottom 0.12 eV above r²SCAN's, whose gap is 1.42 eV with the supercell's settings. Unless it is said below, a deep level stays put while those edges move, so its depth changes by that edge's shift.", "The defect is neutral at every Fermi level, with no level in the gap. No positive state was found to be stable in the gap (though the crossing (+1/0) lies only 0.09 eV inside the valence band). No negative state was found to be stable in the gap (though the crossing (0/−1) lies only 0.16 eV inside the conduction band).", "At a charge of 0, with five unpaired electrons and 96% of the atoms' spin on one Mn, it has 4 As at 2.48 Å, where Zn had 4 As at 2.42 Å.", "These energies put the crystal 10 meV per atom above its competing phases of other formulas, which is within the functional's error, so it is taken as level with them, which narrows the chemical potentials' range or fixes them.", "Where Mn has a partly filled d or f shell, its levels are less sure, since r²SCAN misplaces such a shell. At a charge of +2 a state with five unpaired electrons lay lowest in PBEsol, but had some of its charge in a band. So the one that was kept, with three unpaired electrons, may be an excited state, and that charge more stable than it seems. At a charge of +1 the defect misses being stable only because an empty level with a wide orbital is taken to move with the valence-band top. If that level is really the defect's own, the defect may turn positive in the gap after all.", "With the Fermi level at the valence-band top, the formation energy is 7.34 eV at a charge of −3. By these runs that charge is never stable, and in a larger cell the defect may not keep it.", "Elemental Mn is taken as antiferromagnetic, body-centred cubic δ-Mn. That came out below α-Mn, the real form at room temperature, in the collinear magnetic orders that we calculated.", "At a charge of +2 and +1, where it isn't stable, the last carriers may be the band's own, which only so small a cell holds near the defect. Only the nearest neighbours are listed, so longer bonds may be left out."]}, "run_times": {"this_property": ["Our DFT code, r²SCAN single point (8 atoms, 75 k-points): 8 s on 4 vCPUs (AMD EPYC).", "Our DFT code, HSE06 single point with band energies (8 atoms, 5×5×5 k-mesh, bands at 4 k-points): 80 s on 16 vCPUs (AMD EPYC).", "Our DFT code, r²SCAN single point with band energies (8 atoms, 128 k-points, bands at 4 k-points): 11 s on 4 vCPUs (AMD EPYC).", "Our DFT code, r²SCAN DFPT Γ-point phonons, permittivity and Born charges with their ground state (8 atoms, 128 k-points, 432-point k-mesh for the density and further k-points of its own for the field's response): 55 s on 16 vCPUs (AMD EPYC).", "pydefect, finite-size charge corrections, 39 runs: 2 to 3 s each on 4 vCPUs (AMD EPYC), summing to 97 s.", "Its runs, timed or not, include those on the perfect crystal, and any on an element, but not those behind its hull of competing phases."]}}